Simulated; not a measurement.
{"title": "Selective deposition: binding and first reactions of Hf(MeCp)₂Me(OMe) [methoxo(methyl)bis(methylcyclopentadienyl)hafnium] on bare NiAl(110)", "notation": "A star marks what is bound to the surface. MeCp is methylcyclopentadienyl, Me is methyl and OMe is methoxo.", "series": [{"series": "Selective deposition: Hf(MeCp)₂Me(OMe) [methoxo(methyl)bis(methylcyclopentadienyl)hafnium] on each surface", "what_changes": "the surface"}, {"series": "Selective deposition: each precursor on bare NiAl(110)", "what_changes": "the precursor"}], "method": {"slab": "The slab was cut from the bulk crystal, with 4 atomic layers. The lowest 2 are held at the bulk's places. For this record DFT relaxed all but the 32 held atoms of the slab's 64 (Al₃₂Ni₃₂), in a periodic cell of 11.43 by 9.90 Å at 125° (0.92 nm²) that is 30 Å high.", "dft": "Plane-wave PAW DFT, with a cutoff of 540 eV (around which the plane waves fade out), a 3×3 mesh of k-points centred on Γ, Gaussian smearing of 0.2 eV and a dipole correction. Each gas is one molecule in a box, at the same cutoff. Structures were converged on r²SCAN+rVV10's own forces, to 0.03 eV/Å unless a doubt says otherwise, by our optimiser, in which a learned potential only chooses the next point. Each energy is then a single point with a search for lower electronic states, magnetic ones included. The values in optB88-vdW, rev-vdW-DF2 and RPBE are such single points on r²SCAN+rVV10's structures, and not those methods' own minima or saddles. RPBE has no dispersion term, so can put a state that dispersion binds, as it does a large adsorbed molecule, far too high.", "search_for_poses": "Poses of the whole molecule were proposed by the learned potential PET-MAD-S 1.6.0 and another learned potential, from 240 starts and by brief heating. DFT relaxed 6 of the lowest. The bound state is the lowest that stayed whole, of those and of the reactions' own starts, and a lower one may exist.", "search_for_reactions": "The sorts of reaction were chosen by rule, from the molecule's groups and the face's sites. Each was searched with the potential PET-MAD (PET-MAD-S 1.6, learned from r²SCAN without spin), with D3(BJ) added, from many docked starts at a few sites of each kind and from the lowest poses, by climbing from half-made bonds and by driving them. DFT followed the likeliest paths of the likeliest sorts, going by their tops and by how firmly their products are held. A product is its own path's, and a lower one may lie at another site. A saddle has a negative curvature in DFT, and was followed down on both sides. No barrier was searched for between the gas, the bound state and a path's own start. A lower path, or another reaction altogether, may exist.", "warnings": "The optimiser's points go through the program's interface for dynamics, which can warn of a trajectory's energy whenever the search jumps to an unrelated structure. A real change of electronic state at a given structure shows against its single point, and is then listed as a doubt.", "states": "All of these are r²SCAN+rVV10's, unless a key names another method. An atom's number is its place in the cell, and a bonded neighbour is any atom within about 1.3 times the sum of the covalent radii, which at a saddle can be a mere contact. Energies count from the surface before the step, with any arriving gas far away. An imaginary wavenumber is from DFT's curvature along a direction that the optimiser's model gave, so its size is a lower limit. Atoms' moments are Hirshfeld's. Where a molecule has no bound empty level, its LUMO is a state of its box. The dipole is the whole cell's, and is positive where its positive end is on top. Lists of vibrations hold the other atoms still, and so can give a smaller imaginary one. Positions are those of the molecule and the atoms that hold it, with the vacuum along +z."}, "known_errors": ["This method's transition states missed our check against measurements: r²SCAN+rVV10 put 18 of 19, mostly of small molecules on silicon and metals, lower against the gas than experiments do, and was off by 0.38 eV on average (76% of their mean size, or 3.7 decades in a rate at 250 °C), and rev-vdW-DF2 by 0.30 eV (59%). A second check judged r²SCAN+rVV10's mean errors by pass marks that we fixed beforehand. Its measurements are mostly of small molecules, and its desorptions mostly of weakly bound ones, near 200 K. The 55 free-energy barriers to desorption from metals were 22% off, mostly too high, which passes, but is no better than guessing one value for all (rev-vdW-DF2 was 30% off, mostly too low, and misses). Without Au and Ag r²SCAN+rVV10's error is 32%, which would miss. The 31 on bare oxides and graphite were 18% off, which passes (rev-vdW-DF2 was 29% off, and misses). The 20 prefactors of desorption were 1.5 decades off, mostly too high, which only just passes, but is no better than guessing one value for all. The 16 free-energy barriers to a first reaction on metals were 26% off, mostly too low, which misses (rev-vdW-DF2 was 26% off, mostly too low, and misses). The 14 free-energy barriers to a layer's decomposition on metals were 51% off, mostly too high, which misses, and is no better than guessing one value for all (rev-vdW-DF2 was 50% off, and misses). The worst was four times too high, in a perfect layer that left its fragments no free site, and 3 more layers gave no value. The 10 chances that a precursor reacts at a collision were 4.2 decades off, too high in 8, which misses, and is no better than guessing one value for all (rev-vdW-DF2 was 4.0 decades off, too high in 8, and misses). About half of those references are our estimates from the dose that saturates a face, whereas the calculation is for its best site. The 12 chances that H₂ or CH₄ reacts at a collision with a metal were 1.6 decades off, too high in 12, which passes (rev-vdW-DF2 was 1.0 decades off, too high in 10, and passes). The 43 full layers' densities were 27% off, which misses. On metals the outcome was right for 42 of 43 molecules that react on heating, and 18 of 27 that leave whole, which misses. Another 5 of its slowest cases hadn't ended. No rate was checked for a precursor of Mo, Ru or Hf, on a native oxide, or for any precursor on a layer.", "In r²SCAN+rVV10, 39 bound states moved by 0.02 eV on average (1% of the binding), and by 0.2 eV at most. The tops of 34 fastest reactions moved by 0.11 eV (11% of the barrier): four were lower by 0.1 to 0.5 eV, and three were higher, the worst by 0.8 and 1.2 eV. Once a slower reaction's top fell by 0.5 eV, which made it the fastest. Both searches share their potentials and their rules for sites, so they can miss the same path.", "Outside the rates, energies are electronic ones, extrapolated to no smearing, with no zero-point, thermal or entropy terms and no spin–orbit coupling. They hold for this slab and coverage, and the slab's size wasn't varied for this case.", "The face is one ideal slab, without steps, defects or impurities other than any that its description names, and it carries one such molecule in each cell.", "These are calculated steps on ideal slabs, and no forecast of whether or where a film grows, even where the methods agree. A rule that we built on such steps called 22 of 50 published cases of selective deposition rightly (44%), where always saying “no selectivity” gets 25."], "binding": {"value": {"quantity": "adsorption energy, which is negative where it binds. With its sign turned it's the barrier to desorption, if none lies in the way of adsorption", "eV": {"r²SCAN+rVV10": -1.17, "optB88-vdW": -1.28, "rev-vdW-DF2": -1.05, "RPBE": 0.59}, "agreement": "The slab's 3 methods with dispersion agree on the sign, and span 0.23 eV, or 20% of r²SCAN+rVV10's value. RPBE, without dispersion, has the opposite sign to r²SCAN+rVV10."}, "relaxed_poses_above_the_lowest_in_r²SCAN+rVV10_eV": "0.00, 0.00, 0.07, 0.08, 0.20, 0.58. These are the relaxations' own energies, before any search for a lower magnetic state.", "held_by": "1 bond between its O and the face's Al", "shortest_distances_Å": {"its O to the face's Al": 1.96}, "its_most_stretched_bond": "Hf–O, by 11%", "states": {"the surface alone": {"bonded_neighbours_Å": {"Al63": "Ni50 2.48, Ni49 2.48, Ni52 2.48, Ni55 2.48, Ni36 2.56, Ni34 2.56, Al61 2.86, Al57 2.86, Al47 2.91, Al42 2.91"}, "bader_charges_e": {"Al63": 1.51}, "work_function_eV": 4.87, "dipole_e_Å": 0.08}, "the free molecule": {"bonded_neighbours_Å": {"Hf65": "O97 1.93, 11 C at 2.26 to 2.56", "C96": "H98 1.10, H99 1.10, H100 1.10, O97 1.39", "O97": "C96 1.39, Hf65 1.93"}, "bader_charges_e": {"Hf65": 2.27, "C96": 0.64, "O97": -1.24}, "homo_lumo_gap_eV": {"r²SCAN+rVV10": 4.4}}, "the bound molecule": {"bonded_neighbours_Å": {"Al63": "O97 1.96, Ni50 2.52, Ni52 2.53, Ni55 2.53, Ni49 2.54, Ni34 2.92, Ni36 2.93, Al61 2.88, Al57 2.93", "Hf65": "O97 2.14, 12 C at 2.27 to 2.78", "C96": "H98 1.09, H99 1.10, H100 1.10, O97 1.44, Hf65 2.78", "O97": "C96 1.44, Al63 1.96, Hf65 2.14"}, "bader_charges_e": {"Al63": 1.8, "Hf65": 2.23, "C96": 0.45, "O97": -1.34, "sum over the atoms from the gas": -0.2}, "work_function_eV": 3.35, "dipole_e_Å": 0.85}}, "vibrations": {"method": "r²SCAN+rVV10, harmonic, with imaginary wavenumbers written as negative", "moving_atoms": "C14H20HfO", "zero_point_energy_less_the_reactants_eV": 0.03, "wavenumbers_per_cm": [3235, 3231, 3218, 3211, 3202, 3191, 3139, 3109, 3102, 3091, 3073, 3071, 3060, 3057, 3047, 3018, 3014, 3001, 2984, 2936, 1522, 1520, 1503, 1493, 1488, 1475, 1469, 1456, 1450, 1447, 1436, 1435, 1435, 1409, 1406, 1397, 1397, 1379, 1375, 1269, 1266, 1255, 1252, 1191, 1186, 1139, 1085, 1077, 1066, 1063, 1052, 1050, 1041, 1038, 990, 986, 974, 949, 949, 924, 917, 897, 889, 871, 866, 839, 831, 823, 814, 678, 644, 638, 633, 626, 624, 614, 590, 465, 457, 358, 344, 337, 332, 328, 304, 298, 294, 286, 282, 246, 241, 229, 189, 175, 167, 157, 145, 132, 122, 111, 90, 65, 60, 50, 40, 26, 22, 19]}, "positions_Å": "Al63 1.41 6.07 12.60; Hf65 0.35 6.05 16.34; C66 -0.15 8.27 15.33; C67 0.88 8.52 16.27; C68 2.26 8.99 15.96; C69 0.33 8.27 17.55; C70 -1.01 7.84 17.40; C71 -1.31 7.85 16.01; H72 -0.05 8.35 14.25; H73 2.94 8.81 16.79; H74 2.27 10.07 15.75; H75 2.66 8.50 15.07; H76 0.86 8.37 18.48; H77 -1.68 7.58 18.20; H78 -2.25 7.59 15.54; C79 -0.42 3.82 15.46; C80 0.22 3.49 16.67; C81 1.37 2.54 16.82; C82 -0.52 4.10 17.72; C83 -1.62 4.78 17.15; C84 -1.55 4.63 15.74; H85 -0.09 3.53 14.47; H86 1.01 1.56 17.14; H87 2.09 2.88 17.57; H88 1.90 2.40 15.88; H89 -0.28 4.05 18.77; H90 -2.38 5.32 17.69; H91 -2.25 5.00 15.01; C92 1.82 5.90 18.07; H93 2.28 4.91 18.19; H94 2.64 6.62 17.94; H95 1.35 6.14 19.03; C96 2.65 5.20 15.02; O97 1.51 5.93 14.55; H98 3.54 5.83 14.99; H99 2.81 4.30 14.41; H100 2.51 4.89 16.06"}, "reactions": [{"sort": "scission of one of its C–H bonds", "equation": "Hf(MeCp)₂Me(OMe) → C₁₄H₁₉HfO* + H*, by C–H scission", "reacting_bonds": {"where_the_path's_search_began": "at a C bonded to three H and one O, with the molecule's H brought to a Ni atom bonded to six Al and four Ni, and its C to an Al atom bonded to six Ni", "bonds_to_break": ["C96–H99"], "pairs_that_the_search_drew_together": ["H99–Ni52", "C96–Al63"]}, "outcome": "One saddle was found on the path.", "values": [{"quantity": "barrier, from the bound molecule to the highest saddle", "eV": {"r²SCAN+rVV10": 0.95, "optB88-vdW": 1.18, "rev-vdW-DF2": 1.05, "RPBE": 1.22}, "agreement": "The slab's 3 methods with dispersion span 0.23 eV, or 24% of r²SCAN+rVV10's value."}, {"quantity": "energy of the highest saddle, from the reactants apart", "eV": {"r²SCAN+rVV10": -0.22, "optB88-vdW": -0.11, "rev-vdW-DF2": 0.0, "RPBE": 1.81}, "agreement": "The slab's 3 methods with dispersion span 0.22 eV, or 100% of r²SCAN+rVV10's value. RPBE, without dispersion, has the opposite sign to r²SCAN+rVV10."}, {"quantity": "reaction energy with all the products on the surface, from the reactants apart", "eV": {"r²SCAN+rVV10": -1.07, "optB88-vdW": -0.87, "rev-vdW-DF2": -0.74, "RPBE": 1.1}, "agreement": "The slab's 3 methods with dispersion agree on the sign, and span 0.33 eV, or 31% of r²SCAN+rVV10's value. RPBE, without dispersion, has the opposite sign to r²SCAN+rVV10."}], "states": [{"state": "the path's start", "is": "a minimum", "energy_eV": -1.17, "lengths_Å": {"C96–H99": 1.1, "H99–Ni52": 2.5, "C96–Al63": 2.85}, "bonded_neighbours_Å": {"Ni52": "Al42 2.36, Al44 2.39, Al58 2.48, Al57 2.49, Al60 2.50, Al63 2.55, Ni36 2.75", "Al63": "O97 1.96, Ni55 2.52, Ni49 2.53, Ni50 2.53, Ni52 2.55, Ni34 2.92, Ni36 2.93, Al61 2.88, Al57 2.93", "C96": "H100 1.09, H99 1.10, H98 1.10, O97 1.44, Hf65 2.80", "H99": "C96 1.10"}, "bader_charges_e": {"Ni52": -1.76, "Al63": 1.8, "C96": 0.45, "H99": 0.03, "sum over the atoms from the gas": -0.2}, "work_function_eV": 3.35, "dipole_e_Å": 0.85, "other_bonds_since_the_reactants": "Al63–O97 formed"}, {"state": "the saddle", "is": "a saddle", "energy_eV": -0.22, "lengths_Å": {"C96–H99": 1.5, "H99–Ni52": 1.52, "C96–Al63": 2.67}, "imaginary_wavenumber_per_cm": 988, "bonded_neighbours_Å": {"Ni52": "H99 1.52, C96 2.13, Al42 2.50, Al44 2.50, Al60 2.52, Al57 2.53, Al58 2.54, Al63 2.57", "Al63": "O97 1.95, Ni55 2.43, Ni49 2.48, Ni52 2.57, Ni50 2.59, Ni36 2.69, Ni34 2.70, Al61 2.84, Al57 2.97, Al47 3.04, Al42 3.14", "C96": "H100 1.09, H98 1.09, O97 1.44, Ni52 2.13", "H99": "Ni52 1.52"}, "bader_charges_e": {"Ni52": -1.2, "Al63": 1.84, "C96": 0.28, "H99": -0.18, "sum over the atoms from the gas": -0.53}, "work_function_eV": 3.19, "dipole_e_Å": 0.94, "other_bonds_since_the_reactants": "Al63–O97 formed"}, {"state": "the path's end", "is": "a minimum", "energy_eV": -1.07, "lengths_Å": {"C96–H99": 2.51, "H99–Ni52": 1.72, "C96–Al63": 2.56}, "bonded_neighbours_Å": {"Ni52": "H99 1.72, C96 2.04, Al57 2.44, Al44 2.49, Al42 2.52, Al60 2.52, Al63 2.57, Al58 2.59", "Al63": "O97 1.91, Ni55 2.43, Ni49 2.49, Ni50 2.56, Ni52 2.57, Ni34 2.67, Ni36 2.68, Al61 2.84, Al57 2.92, Al47 3.02, Al42 3.14", "C96": "H98 1.09, H100 1.11, O97 1.47, Ni52 2.04, Al57 2.35", "H99": "Ni50 1.65, Ni52 1.72, Al58 1.87"}, "bader_charges_e": {"Ni52": -1.0, "Al63": 1.91, "C96": -0.04, "H99": -0.52, "sum over the atoms from the gas": -1.2}, "work_function_eV": 3.25, "dipole_e_Å": 0.91, "other_bonds_since_the_reactants": "Ni50–H99, Ni52–C96, Al57–C96, Al58–H99 and Al63–O97 formed"}], "vibrations_at_its_top": {"method": "r²SCAN+rVV10, harmonic, with imaginary wavenumbers written as negative", "moving_atoms": "C14H20HfNiO", "zero_point_energy_less_the_reactants_eV": -0.13, "wavenumbers_per_cm": [3233, 3228, 3214, 3204, 3200, 3181, 3166, 3128, 3108, 3095, 3086, 3076, 3071, 3067, 3055, 3026, 3013, 2998, 2993, 1826, 1521, 1519, 1495, 1485, 1475, 1466, 1464, 1442, 1437, 1435, 1433, 1415, 1410, 1401, 1398, 1379, 1375, 1268, 1262, 1255, 1251, 1223, 1179, 1142, 1089, 1084, 1067, 1065, 1054, 1048, 1040, 1039, 989, 988, 951, 950, 923, 918, 908, 890, 878, 869, 867, 836, 830, 825, 822, 814, 666, 656, 648, 641, 633, 624, 620, 617, 550, 503, 468, 435, 354, 340, 332, 330, 309, 300, 288, 286, 265, 247, 230, 223, 199, 175, 170, 164, 161, 154, 151, 145, 131, 118, 96, 79, 67, 58, 40, 29, 24, 19, -994]}, "positions_Å": {"the saddle": "Ni52 8.56 -0.01 12.12; Al63 7.10 -2.10 12.38; Hf65 6.46 -1.74 16.18; C66 5.48 0.51 15.59; C67 6.09 0.74 16.84; C68 7.13 1.75 17.15; C69 5.40 -0.08 17.78; C70 4.36 -0.75 17.12; C71 4.42 -0.41 15.75; H72 5.75 0.98 14.65; H73 7.74 1.46 18.00; H74 6.66 2.71 17.39; H75 7.79 1.94 16.30; H76 5.64 -0.15 18.83; H77 3.65 -1.43 17.57; H78 3.76 -0.75 14.96; C79 6.12 -4.10 15.45; C80 7.29 -4.15 16.25; C81 8.66 -4.53 15.80; C82 6.90 -3.79 17.57; C83 5.51 -3.54 17.58; C84 5.02 -3.73 16.26; H85 6.07 -4.30 14.39; H86 8.71 -5.61 15.61; H87 9.41 -4.29 16.55; H88 8.93 -4.04 14.86; H89 7.57 -3.72 18.41; H90 4.94 -3.26 18.45; H91 4.00 -3.61 15.93; C92 8.36 -1.27 17.27; H93 9.12 -2.01 17.01; H94 8.77 -0.29 17.00; H95 8.27 -1.28 18.36; C96 8.25 -0.50 14.17; O97 7.33 -1.60 14.25; H98 7.99 0.27 14.90; H99 7.53 0.36 13.17; H100 9.26 -0.82 14.39", "the path's end": "Ni50 5.73 0.00 11.94; Ni52 8.58 -0.04 12.11; Al57 10.01 -2.02 12.09; Al58 7.12 2.10 12.07; Al63 7.10 -2.12 12.35; Hf65 6.95 -1.71 16.14; C66 6.76 0.78 15.74; C67 7.28 0.69 17.06; C68 8.54 1.30 17.55; C69 6.29 0.03 17.84; C70 5.16 -0.22 17.02; C71 5.46 0.22 15.72; H72 7.27 1.25 14.91; H73 9.00 0.72 18.35; H74 8.34 2.31 17.93; H75 9.28 1.41 16.74; H76 6.38 -0.20 18.89; H77 4.24 -0.69 17.34; H78 4.82 0.15 14.85; C79 6.02 -3.94 15.48; C80 7.15 -4.26 16.26; C81 8.38 -4.98 15.79; C82 6.90 -3.79 17.57; C83 5.61 -3.20 17.60; C84 5.07 -3.29 16.29; H85 5.90 -4.15 14.42; H86 8.13 -6.01 15.50; H87 9.14 -5.02 16.57; H88 8.81 -4.51 14.90; H89 7.58 -3.87 18.40; H90 5.14 -2.76 18.46; H91 4.10 -2.94 15.96; C92 9.01 -1.78 17.03; H93 9.52 -2.69 16.71; H94 9.62 -0.93 16.70; H95 9.03 -1.77 18.13; C96 8.84 -1.04 13.87; O97 7.61 -1.79 14.16; H98 8.88 -0.13 14.48; H99 7.07 0.39 12.82; H100 9.68 -1.65 14.26"}}, {"sort": "scission of its Hf–Me bond", "equation": "Hf(MeCp)₂Me(OMe) → Hf(MeCp)₂(OMe)* + Me*", "reacting_bonds": {"where_the_path's_search_began": "over one Ni atom", "bonds_to_break": ["Hf65–C92"], "pairs_that_the_search_drew_together": ["Hf65–Ni53", "C92–Ni53"]}, "outcome": "One saddle was found on the path. The product has a lower form, which a learned potential found and DFT relaxed, and the way to it wasn't calculated. The reaction energy is that form's.", "values": [{"quantity": "barrier, from the bound molecule to the highest saddle", "eV": {"r²SCAN+rVV10": 1.25, "optB88-vdW": 1.42, "rev-vdW-DF2": 1.3, "RPBE": 1.5}, "agreement": "The slab's 3 methods with dispersion span 0.17 eV, or 14% of r²SCAN+rVV10's value."}, {"quantity": "energy of the highest saddle, from the reactants apart", "eV": {"r²SCAN+rVV10": 0.08, "optB88-vdW": 0.14, "rev-vdW-DF2": 0.25, "RPBE": 2.09}, "agreement": "The slab's 3 methods with dispersion agree on the sign, and span 0.17 eV, about a value near zero. RPBE, without dispersion, has the same sign as r²SCAN+rVV10."}, {"quantity": "reaction energy with all the products on the surface, from the reactants apart", "eV": {"r²SCAN+rVV10": -0.87, "optB88-vdW": -0.95, "rev-vdW-DF2": -0.73, "RPBE": 1.58}, "agreement": "The slab's 3 methods with dispersion agree on the sign, and span 0.22 eV, or 25% of r²SCAN+rVV10's value. RPBE, without dispersion, has the opposite sign to r²SCAN+rVV10."}], "states": [{"state": "the saddle", "is": "a saddle", "energy_eV": 0.08, "lengths_Å": {"Hf65–C92": 3.18, "Hf65–Ni53": 4.41, "C92–Ni53": 2.0}, "imaginary_wavenumber_per_cm": 79, "bonded_neighbours_Å": {"Ni53": "C92 2.00, Al58 2.45, Al43 2.45, Al59 2.49, Al45 2.52, Al60 2.54, Al61 2.56", "Hf65": "O97 2.09, H100 2.16, H94 2.19, 11 C at 2.45 to 2.58", "C92": "H93 1.09, H95 1.10, H94 1.13, Ni53 2.00"}, "bader_charges_e": {"Ni53": -1.32, "Hf65": 2.08, "C92": -0.3, "sum over the atoms from the gas": -0.28}, "moments_muB": {"cell": 0.38, "Ni53": 0.02, "Hf65": 0.22, "C92": 0.01}, "work_function_eV": 2.32, "dipole_e_Å": 1.38, "other_bonds_since_the_reactants": "Al61–O97, Hf65–H94, Hf65–C96 and Hf65–H100 formed"}, {"state": "the settled product", "bonded_neighbours_Å": {"Ni53": "Al60 2.42, Al45 2.46, Al58 2.49, Al61 2.50, Al59 2.54, Al43 2.54, Ni55 2.77, Hf65 2.85", "Hf65": "O97 2.07, 10 C at 2.49 to 2.65, Ni53 2.85, Al61 3.22", "C92": "H95 1.09, H93 1.09, H94 1.09, Al64 2.05"}, "bader_charges_e": {"Ni53": -1.93, "Hf65": 2.1, "C92": -0.65}, "work_function_eV": 3.02, "dipole_e_Å": 1.03}]}, {"sort": "scission of its Hf–OMe bond", "equation": "Hf(MeCp)₂Me(OMe) → Hf(MeCp)₂Me* + OMe*", "reacting_bonds": {"where_the_path's_search_began": "with the molecule's Hf brought to a Ni atom bonded to six Al and four Ni, and its O to a Ni atom bonded to six Al and four Ni", "bonds_to_break": ["Hf65–O97"], "pairs_that_the_search_drew_together": ["Hf65–Ni53", "O97–Ni56"]}, "outcome": "One saddle was found on the path. Another proposed path has a saddle 0.25 eV lower in r²SCAN+rVV10, but was passed over, as its product was poorer or its other stages higher or not found. The product has a lower form, which a learned potential found and DFT relaxed, and the way to it wasn't calculated. The reaction energy is that form's.", "doubts": ["Some of these results are doubtful; see the notes after them."], "values": [{"quantity": "barrier, from the bound molecule to the highest saddle", "eV": {"r²SCAN+rVV10": 1.26, "optB88-vdW": 1.33, "rev-vdW-DF2": 1.29, "RPBE": 1.68}, "agreement": "The slab's 3 methods with dispersion span 0.07 eV, or 6% of r²SCAN+rVV10's value."}, {"quantity": "energy of the highest saddle, from the reactants apart", "eV": {"r²SCAN+rVV10": 0.09, "optB88-vdW": 0.04, "rev-vdW-DF2": 0.24, "RPBE": 2.27}, "agreement": "The slab's 3 methods with dispersion agree on the sign, and span 0.20 eV, about a value near zero. RPBE, without dispersion, has the same sign as r²SCAN+rVV10."}, {"quantity": "reaction energy with all the products on the surface, from the reactants apart", "eV": {"r²SCAN+rVV10": -0.51, "optB88-vdW": -0.5, "rev-vdW-DF2": -0.34, "RPBE": 1.7}, "agreement": "The slab's 3 methods with dispersion agree on the sign, and span 0.17 eV, or 33% of r²SCAN+rVV10's value. RPBE, without dispersion, has the opposite sign to r²SCAN+rVV10."}], "states": [{"state": "the saddle", "is": "a saddle", "energy_eV": 0.09, "lengths_Å": {"Hf65–O97": 3.97, "Hf65–Ni53": 3.37, "O97–Ni56": 2.5}, "imaginary_wavenumber_per_cm": 64, "bonded_neighbours_Å": {"Ni53": "Al58 2.40, Al43 2.45, Al60 2.46, Al45 2.48, Al59 2.50, Al61 2.51", "Ni56": "Al46 2.37, Al48 2.42, Al62 2.44, Al59 2.48, Al64 2.52, Al61 2.57, Ni40 2.75", "Hf65": "11 C at 2.25 to 2.56", "O97": "C96 1.41, Al61 1.79"}, "bader_charges_e": {"Ni53": -1.96, "Ni56": -1.54, "Hf65": 2.05, "O97": -1.38, "sum over the atoms from the gas": -0.42}, "work_function_eV": 3.23, "dipole_e_Å": 0.92, "other_bonds_since_the_reactants": "Al61–O97 formed"}, {"state": "the settled product", "bonded_neighbours_Å": {"Ni53": "Al43 2.34, Al45 2.35, Al60 2.43, Al58 2.43, Al61 2.51, Al59 2.52, Ni37 2.73, Ni40 2.74", "Ni56": "O97 2.13, Al46 2.40, Al48 2.40, Al64 2.43, Al62 2.43, Al59 2.60, Al61 2.60, Ni33 2.72", "Hf65": "11 C at 2.27 to 2.56, Ni52 2.99", "O97": "C96 1.44, Al59 1.94, Al61 1.95, Ni56 2.13"}, "bader_charges_e": {"Ni53": -1.86, "Ni56": -1.33, "Hf65": 2.04, "O97": -1.46}, "moments_muB": {"cell": 0.55, "Ni53": 0.0, "Ni56": 0.3, "Hf65": 0.0, "O97": 0.02}, "work_function_eV": 3.05, "dipole_e_Å": 1.01}], "notes_on_the_results": {"doubts": ["In the saddle the molecule comes within 2.1 Å of its periodic image, so the values are those of a crowded layer."]}}], "rates": {"about": "Rates are by transition-state theory, from each named method's energies on r²SCAN+rVV10's structures, with a value for each temperature. The spread is the range of the methods' logarithms. rev-vdW-DF2 and optB88-vdW are close kin, so their agreement shows little. Gases are ideal, with their translation, rigid rotation, symmetry number and spin. Calculated vibrations are r²SCAN+rVV10's harmonic ones, of the whole molecule and of the surface's light atoms that it engages. A small imaginary one counts as real, and any under 50 cm⁻¹ is raised to that. Estimated vibrations come from a rule of ours, which turns a gas's rigid motions into soft vibrations and is fitted to calculated ones, so their prefactors are only typical ones. On 919 calculated states, most of them outside that fit, it misses the free energy's thermal part by 12% on average (about 13-fold in a rate at 280 °C), and by far more with bulky ligands, so it's shifted to match a like calculated state where there is one. Every site is taken to cover 0.2 nm², to match the calculated one, to ignore its neighbours and to trap each molecule that strikes it while it's empty. Desorption follows from that by detailed balance. “At once” marks a constant over kT/h, about 10¹³ s⁻¹, where this theory fails and no spread is given. A reaction's rate is how fast an unreacted site is converted for good, if that were its only reaction. A product can fall back until its by-product leaves, or until a further step uses it up, which is assumed to take a second. Only the time that a site spends unreacted is counted, so a rate can exceed that step's. An H atom that splits off an arriving molecule on a metal is assumed not to return. The rate includes the wait for a molecule, so it can't exceed the collisions, and methods that all reach that limit may still differ on the barrier. Tunnelling, other conformers and a weakly bound molecule's free gliding are left out, so the spread isn't the whole error. These are single steps on an ideal face, and not rates of growth.", "celsius": [150, 250, 350, 450], "gas_pressure_Pa": 10, "log10_collisions_with_a_site_per_second": [4.1, 4.1, 4.0, 4.0], "the_whole_molecule": {"vibrations": "calculated", "entropy_of_adsorption_J_per_mol_K_at_250_C_and_1_bar": -231, "desorption": {"log10_prefactor_per_second_at_250_C": 19.9, "arrhenius_activation_energy_eV_at_250_C": {"r²SCAN+rVV10": 1.08, "rev-vdW-DF2": 0.96, "optB88-vdW": 1.19}, "log10_rate_constant_per_second": {"r²SCAN+rVV10": [7.0, 9.5, 11.2, 12.3], "rev-vdW-DF2": [8.5, 10.7, 12.1, 13.2], "optB88-vdW": [5.7, 8.4, 10.2, 11.5], "spread": [2.8, 2.3, 1.9, 1.7]}}, "log10_share_of_sites_taken_if_it_did_not_react": {"r²SCAN+rVV10": [-2.9, -5.4, -7.1, -8.3], "rev-vdW-DF2": [-4.3, -6.6, -8.1, -9.2], "optB88-vdW": [-1.6, -4.3, -6.2, -7.5], "spread": [2.7, 2.3, 1.9, 1.7]}}, "reactions": [{"equation": "Hf(MeCp)₂Me(OMe) → C₁₄H₁₉HfO* + H*, by C–H scission", "note": "By r²SCAN+rVV10 at 150 °C its H could return within a second, so its rate holds only if that H is carried off.", "vibrations": "calculated", "over_its_transition_state_from_the_bound_molecule": {"log10_prefactor_per_second_at_250_C": 12.7, "arrhenius_activation_energy_eV_at_250_C": {"r²SCAN+rVV10": 0.82, "rev-vdW-DF2": 0.92, "optB88-vdW": 1.04}, "log10_rate_constant_per_second": {"r²SCAN+rVV10": [3.0, 4.9, 6.1, 7.1], "rev-vdW-DF2": [1.8, 3.9, 5.3, 6.4], "optB88-vdW": [0.3, 2.7, 4.3, 5.5], "spread": [2.7, 2.2, 1.8, 1.6]}}, "log10_reverse_rate_constant_per_second": {"r²SCAN+rVV10": [3.4, 5.4, 6.8, 7.7], "rev-vdW-DF2": [4.6, 6.4, 7.5, 8.4], "optB88-vdW": [4.4, 6.2, 7.4, 8.3], "spread": [1.2, 1.0, 0.7, 0.7]}, "log10_chance_that_a_colliding_molecule_reacts_before_it_leaves": {"r²SCAN+rVV10": [-4.0, -4.6, -5.0, -5.3], "rev-vdW-DF2": [-6.7, -6.8, -6.8, -6.8], "optB88-vdW": [-5.3, -5.7, -5.9, -6.0], "spread": [2.7, 2.2, 1.8, 1.5]}, "log10_rate_per_site_per_second_if_it_were_the_only_reaction": {"r²SCAN+rVV10": [0.1, -0.6, -1.0, -1.3], "rev-vdW-DF2": [-2.5, -2.7, -2.8, -2.8], "optB88-vdW": [-1.2, -1.6, -1.9, -2.0], "spread": [2.6, 2.1, 1.8, 1.5]}}, {"equation": "Hf(MeCp)₂Me(OMe) → Hf(MeCp)₂(OMe)* + Me*", "note": "By r²SCAN+rVV10 at 150 °C its product mostly falls back, so its rate rests on the assumed further step, and would be higher if that is quicker, as when its parts move apart on the metal or one of them desorbs.", "vibrations": "calculated and estimated", "over_its_transition_state_from_the_bound_molecule": {"log10_prefactor_per_second_at_250_C": 12.8, "log10_rate_constant_per_second": {"r²SCAN+rVV10": [-1.2, 1.5, 3.3, 4.6], "rev-vdW-DF2": [-1.7, 1.0, 2.9, 4.3], "optB88-vdW": [-3.2, -0.2, 1.9, 3.4], "spread": [2.0, 1.7, 1.4, 1.2]}}, "log10_rate_per_site_per_second_if_it_were_the_only_reaction": {"r²SCAN+rVV10": [-6.2, -8.3, -9.7, -10.7], "rev-vdW-DF2": [-7.8, -9.6, -10.8, -11.6], "optB88-vdW": [-5.4, -7.6, -9.1, -10.1], "spread": [2.4, 2.0, 1.7, 1.5]}}, {"equation": "Hf(MeCp)₂Me(OMe) → Hf(MeCp)₂Me* + OMe*", "note": "By r²SCAN+rVV10 at 150 °C its product mostly falls back, so its rate rests on the assumed further step, and would be higher if that is quicker, as when its parts move apart on the metal or one of them desorbs.", "vibrations": "calculated and estimated", "over_its_transition_state_from_the_bound_molecule": {"log10_prefactor_per_second_at_250_C": 12.8, "log10_rate_constant_per_second": {"r²SCAN+rVV10": [-1.3, 1.4, 3.2, 4.5], "rev-vdW-DF2": [-1.7, 1.1, 3.0, 4.3], "optB88-vdW": [-2.1, 0.7, 2.7, 4.1], "spread": [0.8, 0.7, 0.5, 0.4]}}, "log10_rate_per_site_per_second_if_it_were_the_only_reaction": {"r²SCAN+rVV10": [-10.5, -11.7, -12.6, -13.2], "rev-vdW-DF2": [-12.5, -13.4, -14.0, -14.4], "optB88-vdW": [-10.6, -11.8, -12.7, -13.2], "spread": [2.0, 1.7, 1.4, 1.2]}}]}, "run_times": ["placing of the adsorbate's starts, by geometry alone: 8 s on 4 vCPUs (AMD EPYC).", "relaxations with a learned potential, and not DFT, 2 runs (100 atoms): 3 to 45 s each on one shared H100.", "anneals by molecular dynamics, and relaxations with a learned potential, and not DFT, 4 runs (100 atoms): 43 to 78 s each on one shared H100.", "search for poses with the learned potential PET-MAD-S 1.6.0 and D3 (100 atoms): 1,215 s on 16 vCPUs (Intel Xeon).", "r²SCAN+rVV10 relaxation, with the learned potential PET-MAD choosing the steps, 10 runs (64 to 100 atoms): 127 to 882 s each on 16 vCPUs (AMD EPYC, Intel Xeon).", "r²SCAN+rVV10 single point, with a search for lower electronic states, 17 runs (64 to 100 atoms): 413 to 3,474 s each on 16 vCPUs (AMD EPYC, Intel Xeon).", "r²SCAN+rVV10 relaxation of a molecule in the DFT code, with the learned potential PET-MAD choosing the steps (36 atoms): 74 s on 16 vCPUs (AMD EPYC).", "r²SCAN+rVV10 single point of a molecule in the DFT code, with a search for lower electronic states (36 atoms): 57 s on 16 vCPUs (AMD EPYC).", "search for the step's paths with the learned potential PET-MAD and D3(BJ), 3 runs (100 atoms): 2,493 to 5,456 s each on 16 vCPUs (AMD EPYC, Intel Xeon).", "r²SCAN+rVV10 search for saddles and their ends in the DFT code, with the learned potential PET-MAD choosing the steps, 4 runs (100 atoms): 2,284 to 28,891 s each on 32 vCPUs (AMD EPYC, Intel Xeon).", "rev-vdW-DF2 single point, with a search for lower electronic states, 4 runs (64 to 100 atoms): 221 to 466 s each on 16 vCPUs (AMD EPYC, Intel Xeon).", "optB88-vdW single point, with a search for lower electronic states, 4 runs (64 to 100 atoms): 341 to 709 s each on 16 vCPUs (Intel Xeon).", "RPBE single point, with a search for lower electronic states, 4 runs (64 to 100 atoms): 292 to 1,283 s each on 16 vCPUs (AMD EPYC, Intel Xeon).", "rev-vdW-DF2 single point of a molecule in the DFT code, with a search for lower electronic states (36 atoms): 27 s on 16 vCPUs (AMD EPYC).", "optB88-vdW single point of a molecule in the DFT code, with a search for lower electronic states (36 atoms): 40 s on 16 vCPUs (Intel Xeon).", "RPBE single point of a molecule in the DFT code, with a search for lower electronic states (36 atoms): 17 s on 16 vCPUs (AMD EPYC).", "rev-vdW-DF2 single points on 3 structures in the DFT code, with a search for lower electronic states, 3 runs (100 atoms): 1,093 to 1,461 s each on 16 vCPUs (AMD EPYC, Intel Xeon).", "optB88-vdW single points on 3 structures in the DFT code, with a search for lower electronic states, 3 runs (100 atoms): 1,416 to 2,478 s each on 16 vCPUs (Intel Xeon).", "RPBE single points on 3 structures in the DFT code, with a search for lower electronic states, 3 runs (100 atoms): 952 to 2,316 s each on 16 vCPUs (AMD EPYC, Intel Xeon).", "r²SCAN+rVV10 force constants by finite differences in the DFT code, 11 runs (36 to 100 atoms): 553 to 10,028 s each on 16 vCPUs (AMD EPYC, Intel Xeon)."]}